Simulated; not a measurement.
{"formula": "KZn2(BO3)Cl2", "space_group": "R32", "property": "electronic permittivity and Born charges", "method": {"name": "HSE06 perturbation theory, with the ions held, on the structure from r²SCAN", "program": "dft", "known_error": "In our tests of HSE06 on 19 crystals without moments, the electronic permittivity was typically 2% from the measured one, and at worst 35% too low."}, "notes": ["The indices and the reflectance, at normal incidence, hold well below the gap and above the vibrations, and the polarisability is by Clausius and Mossotti's relation. A single permittivity is a mean over directions, and the single index and the reflectance follow from the mean electronic permittivity. The principal indices are listed lowest first, and the birefringence is their spread.", "Tensors have x along a and y in the plane of a and b, and a Born tensor is that of the atom at its site's listed position, with a row for each direction of the field.", "The structure's stability wasn't tested in HSE06.", "The remaining notes are on the crystal's structure and ground state.", "The gap in r²SCAN is typically 20 to 30% too narrow, by our tests."], "values": {"electronic_permittivity": 2.33, "refractive_index": 1.53, "principal_refractive_indices": [1.525, 1.526, 1.526], "birefringence": 0.001, "reflectance_below_the_gap": 0.043, "electronic_polarisability_Å3_per_formula_unit": 13.7, "electronic_permittivity_tensor": [[2.33, 0, 0], [0, 2.33, 0], [0, 0, 2.33]], "born_charges_e": [{"site": "K", "mean": 1.16, "tensor": [[1.19, 0, 0], [0, 1.19, 0], [0, 0, 1.11]]}, {"site": "Zn", "mean": 2.01, "tensor": [[1.99, 0.02, 0], [-0.02, 1.99, 0], [0, 0, 2.05]]}, {"site": "B", "mean": 2.08, "tensor": [[2.9, 0, 0], [0, 2.9, 0], [0, 0, 0.44]]}, {"site": "O", "mean": -1.76, "tensor": [[-2.65, 0, 0], [0, -1.65, -0.33], [0, -0.34, -0.98]]}, {"site": "Cl", "mean": -0.99, "tensor": [[-0.81, 0, 0], [0, -0.81, 0], [0, 0, -1.35]]}]}, "structure": {"cell": {"a": 4.948, "c": 26.383}, "sites": [["K", "3a", 0, 0, 0], ["Zn", "6c", 0, 0, 0.1944], ["B", "3b", 0, 0, 0.5], ["O", "9e", 0.2774, 0, 0.5], ["Cl", "6c", 0, 0, 0.2798]], "relaxed_in": "r²SCAN", "starting_structure": "a calculated one from the Materials Project"}, "ground_state": {"method": "r²SCAN", "program": "dft", "energy_above_hull_meV_per_atom": 0, "magnetic_order": "none"}, "run_times": {"this_property": ["HSE06 single point (9 atoms, 16 k-points): 5 s on 16 vCPUs (AMD EPYC 9R45).", "HSE06 DFPT permittivity and Born charges with their ground state (9 atoms, 16 k-points, 16-point k-mesh for the field's response in a reduced basis, 72-point k-mesh for the sum of the electric susceptibility, 3×3×3 k-mesh for the exact exchange in that response): 5.9 min on 32 vCPUs (AMD EPYC).", "Together these used 3.2 vCPU-hours."]}}